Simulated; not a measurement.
{"formula": "YPt2Si2", "space_group": "Fmmm", "property": "orbital make-up of the electronic states", "method": {"name": "r²SCAN, with Löwdin's projections of the states", "program": "our DFT code", "known_error": "In our tests on 61 crystals, our DFT code and VASP agreed within 0.05 eV on a centre and 1 point on a share nine times in ten, but another choice of orbitals often changes a share by 10 to 60% of itself, and typically moves a centre by 0.1 eV, or by 0.3 for an early metal's d and 0.7 for a metal's p."}, "notes": ["Our DFT code projects the states on free atoms' orbitals, made orthogonal by Löwdin's method, and our own script averages over energy, so counts and shares are approximate.", "A shell's centre is the mean energy of the middle 80% of its filled states, over all its element's atoms, and its marks are the means around their 10% and 90% points. Its count includes its share of the bonds, so a formally empty shell has one too.", "Energies are from the Fermi level, and states are counted down to −12 eV, or −17 for Y 4d and Si 3p. A shell may have gaps between its marks, so its centre is a mean and needn't be a level. Weight in a distant band can pull a mark far out, and the centre too.", "Densities of states are of both spins, and are converged to about 5%, except beside narrow peaks and in dips. Those at the Fermi level are averaged over about 0.1 eV, so beside a steep edge they take in its tail.", "The rest of the states lies in shells that aren't named, such as most elements' outer s, or in no orbital, as between the atoms. Most metals' empty p shells aren't projected on, so their neighbours' counts and shares take in part of that weight.", "The d shell of Y is wide enough to take in part of the neighbours' states, so its weight in the filled states and at the Fermi level can be too high.", "These states are calculated without spin–orbit coupling, which would split Pt 5d."], "caution": "The crystal's structure or ground state is in some doubt; see the notes after the results.", "values": {"filled_shells": {"Y 4d": {"electrons_per_atom": 2.1, "centre_eV": -3.06, "lower_mark_eV": -8.4, "upper_mark_eV": -0.4}, "Pt 5d": {"electrons_per_atom": 9.0, "centre_eV": -4.49, "lower_mark_eV": -6.7, "upper_mark_eV": -2.1}, "Si 3p": {"electrons_per_atom": 2.9, "centre_eV": -4.5, "lower_mark_eV": -7.8, "upper_mark_eV": -1.0}}, "states_at_the_fermi_level_per_eV_per_atom": 0.38, "mean_states_per_eV_per_atom_in_ranges_from_the_fermi_level": {"−1.5 to 0 eV": 0.44, "−0.3 to 0 eV": 0.38, "0 to 0.3 eV": 0.4, "0 to 1.5 eV": 0.33}, "shares_at_the_fermi_level_percent": {"Pt 5d": 30, "Si 3p": 29, "Y 4d": 27, "the rest": 15}, "states_at_the_fermi_level_per_eV_per_atom_of_its_element": {"Y 4d": 0.51, "Pt 5d": 0.28, "Si 3p": 0.27}}, "structure": {"cell": {"a": 5.589, "b": 6.264, "c": 9.796}, "sites": [["Y", "4a", 0, 0, 0], ["Pt", "8f", 0.25, 0.25, 0.25], ["Si", "8i", 0, 0, 0.3806]], "relaxed_in": "r²SCAN", "starting_structure": "a calculated one from the Alexandria database"}, "ground_state": {"method": "r²SCAN", "program": "our DFT code", "energy_above_hull_meV_per_atom": 64, "magnetic_order": "none"}, "notes_on_the_results": {"notes": ["Within 1.5 eV of the Fermi level the density of states, per eV and atom and averaged over about 0.1 eV, is highest (0.53) at −0.65 eV. It stays above half of that from −2.23 to +1.18 eV, which reaches beyond those 1.5 eV. Within 1.5 eV of the Fermi level it is lowest (0.20) at the upper end of that range.", "The remaining notes are on the crystal's structure and ground state.", "The crystal lies 64 meV per atom above another structure of this formula, one from the Materials Project in space group P4/nmm."]}, "run_times": {"this_property": ["Our DFT code, r²SCAN single point with density of states (5 atoms, 9×9×9 k-mesh, 17×17×17 k-mesh for the density of states): 16 s on 16 vCPUs (Intel Xeon)."]}}